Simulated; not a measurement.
{"formula": "SrAgIn2", "space_group": "R-3m", "property": "orbital make-up of the electronic states", "method": {"name": "r²SCAN, with Löwdin's projections of the states", "program": "our DFT code", "known_error": "In our tests on 61 crystals, our DFT code and VASP agreed within 0.05 eV on a centre and 1 point on a share nine times in ten, but another choice of orbitals often changes a share by 10 to 60% of itself, and typically moves a centre by 0.1 eV, or by 0.3 for an early metal's d and 0.7 for a metal's p."}, "notes": ["Our DFT code projects the states on free atoms' orbitals, made orthogonal by Löwdin's method, and our own script averages over energy, so counts and shares are approximate.", "A shell's centre is the mean energy of the middle 80% of its filled states, over all its element's atoms, and its marks are the means around their 10% and 90% points. Its count includes its share of the bonds, so a formally empty shell has one too.", "Energies are from the Fermi level, and states are counted down to −12 eV, or −17 for In 5s and In 5p. A shell may have gaps between its marks, so its centre is a mean and needn't be a level. Weight in a distant band can pull a mark far out, and the centre too.", "Densities of states are of both spins, and are converged to about 5%, except beside narrow peaks and in dips. Those at the Fermi level are averaged over about 0.1 eV, so beside a steep edge they take in its tail.", "The rest of the states lies in shells that aren't named, such as most elements' outer s, or in no orbital, as between the atoms. Most metals' empty p shells aren't projected on, so their neighbours' counts and shares take in part of that weight.", "The empty d shell of Sr is projected on for the shares, and not for the counts.", "The d shell of Sr is wide enough to take in part of the neighbours' states, so its weight at the Fermi level can be too high.", "These states are calculated without spin–orbit coupling, which would split In 5p."], "caution": "The crystal's structure or ground state is in some doubt; see the notes after the results.", "structure": {"cell": {"a": 4.715, "c": 17.846}, "sites": [["Sr", "3a", 0, 0, 0], ["Ag", "3b", 0, 0, 0.5], ["In", "6c", 0, 0, 0.2128]], "relaxed_in": "r²SCAN", "starting_structure": "a calculated one from the Alexandria database"}, "values": {"filled_shells": {"Ag 4d": {"electrons_per_atom": 9.8, "centre_eV": -5.0, "lower_mark_eV": -5.8, "upper_mark_eV": -4.3}, "In 5s": {"electrons_per_atom": 1.4, "centre_eV": -5.14, "lower_mark_eV": -7.7, "upper_mark_eV": -1.5}, "In 5p": {"electrons_per_atom": 2.5, "centre_eV": -1.97, "lower_mark_eV": -5.9, "upper_mark_eV": -0.3}}, "states_at_the_fermi_level_per_eV_per_atom": 0.39, "mean_states_per_eV_per_atom_in_ranges_from_the_fermi_level": {"−1.5 to 0 eV": 0.57, "−0.3 to 0 eV": 0.59, "0 to 0.3 eV": 0.31, "0 to 1.5 eV": 0.33}, "shares_at_the_fermi_level_percent": {"In 5p": 61, "Sr 4d": 26, "In 5s": 5, "Ag 4d": 3, "the rest": 5}, "states_at_the_fermi_level_per_eV_per_atom_of_its_element": {"Sr 4d": 0.41, "Ag 4d": 0.051, "In 5s": 0.041, "In 5p": 0.47}}, "ground_state": {"method": "r²SCAN", "program": "our DFT code", "energy_above_hull_meV_per_atom": 90, "magnetic_order": "none"}, "notes_on_the_results": {"notes": ["Within 1.5 eV of the Fermi level the density of states, per eV and atom and averaged over about 0.1 eV, is highest (0.76) at −0.35 eV. It stays above half of that from −1.23 to +0.03 eV. Within 1.5 eV of the Fermi level it is lowest (0.29) at +1.25 eV.", "The remaining notes are on the crystal's structure and ground state.", "Another structure of this formula, one from OQMD in space group Cmcm, lies 67 meV per atom below the crystal."]}, "run_times": {"this_property": ["Our DFT code, r²SCAN single point with density of states, 2 runs (4 atoms, 9×9×9 k-mesh, 17×17×17 k-mesh for the density of states): 11 to 14 s each on 16 vCPUs.", "Of these, the runs added for the analysis of the shells (methods run: r²SCAN) used 3.7 vCPU-minutes.", "Of these, the runs added for the analysis of the Fermi level (methods run: r²SCAN) used 2.9 vCPU-minutes.", "A calculation may also rest on runs that weren't added for it."]}}